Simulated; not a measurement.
{"fragment": "H2", "formula": "H2", "covered_by": "(Cp)*, 5 in the cell, or 2.7 a nm²", "abbreviations": {"Cp": "cyclopentadienyl, C5H5"}, "face": "θ-CuAl₂(001)", "about": "Part of a network of reactions for the thermal atomic layer deposition of CuAl2 on itself. The slab was cut from the crystal at rev-vdW-DF2's lattice (a = 6.044, c = 4.870 Å), and is 7.1 Å thick, with its lowest 55% of atoms held and Al outermost. In rev-vdW-DF2 it had the lowest surface energy of 29 endings of 9 low-index faces that aren't polar, each in its smallest cell, at chemical potentials midway between those of the film's equilibria with its two neighbouring solids. In rev-vdW-DF2's tests of this slab with Cl, CO and an adatom, a finer k-mesh than the energies' moved an energy of adsorption by up to 0.07 eV (5.8%), a wider cell (where the site was the same) by 0.02 eV (1.8%), and more held layers by 0.10 eV (8.0%), where the percentages are of those energies' mean size. The film is taken to be this form of the crystal, though it may grow in another, or be amorphous.", "method": "Plane-wave PAW DFT in our DFT code. rev-vdW-DF2 made the structures and vibrations, from starts that learned potentials proposed, and r²SCAN+rVV10, optB88-vdW and RPBE are single points on those structures. optB88-vdW is close kin to rev-vdW-DF2, so their agreement shows little. RPBE has no dispersion, so it binds large fragments too weakly, to the slab and to each other. A star marks what is adsorbed. Energies are electronic, with no zero-point energy unless they say so. PET-MAD ran with D3 dispersion. The slab is Al80Cu30, with its lowest 60 atoms held, in a cell of 1.83 nm² by 25 Å, with a dipole correction. Its k-mesh is 2×2 shifted for structures and 3×3 for energies, which are extrapolated from a Gaussian smearing of 0.2 eV. Each energy had a search for lower electronic states. rev-vdW-DF2's also tested for a magnet, and the other methods have spin only where it found one. In a bond or a structure the slab's atoms are marked (s) and the layer's (l), and z is from the slab's highest atom under the layer alone. Atoms count as bonded within 1.22 times the sum of their covalent radii plus 0.1 Å, and hollows of different stacking aren't told apart. Wavenumbers are with the slab held still, so by the reduced mass the stretch of a bond to one of its atoms is too low, by up to about half where that atom is much the lighter. The layer is held still too, so the stretch of a heavy atom's bond to one of its light atoms can be several times too low. The layer's copies are spectators, and whatever the equation names is added to them. Every structure has that same count, which stay whole on the slab but are arranged anew, and its energy is taken against the layer alone, as its own search arranged it, which needn't be the lowest way. What is added can squeeze the spectators into the rest of a small cell, which can cost more than on a wide face at this coverage. Only a metal atom that is added, bare or in a complex, may bond to spectators, and not if one of its ligands is their like. Any other bond to one counts as another species, and so as another step. Whether such a layer would form, or last at a process's temperature, isn't tested here.", "the_layer_alone_in_rev-vdW-DF2": {"copies_by_their_bonds": {"C to 1 Al (×3)": 4, "C to 1 Al (×2)": 1}}, "known_errors": ["Against 9 binding energies of H, O and small molecules on Ru, Rh and Ir, derived from measurements, the mean absolute error was 0.33 eV (29% of the mean size) in rev-vdW-DF2, 0.49 (43%) in r²SCAN+rVV10, 0.33 (29%) in optB88-vdW and 0.29 (25%) in RPBE. In rev-vdW-DF2, all of them were too strong. RPBE's error is mostly that of NH₃ and two alkanes, which it binds too weakly or not at all. In rev-vdW-DF2, 7 differences between them of over 0.2 eV (0.61 on average) were 25% off, and 100% had the right sign. So rev-vdW-DF2 missed our pass mark (0.2 eV and 25%, with differences under 50% off and 85% right in sign). Trends between faces are barely tested. No measured case had a halogen, a precursor or a large ligand, or was on Mo or a compound.", "That check is of clean faces. Among spectators only two values were checked, water's binding among O on Ru and CO's barrier to burning among O on Rh (with 0.44 of a layer, against the measured 0.5), and the mean absolute error was 0.18 eV (20% of the mean size) in rev-vdW-DF2, 0.33 (37%) in r²SCAN+rVV10, 0.18 (21%) in optB88-vdW and 0.27 (30%) in RPBE. These are too few for a pass.", "A lower arrangement may exist. A fragment that is no step's reactant has seldom had such a start.", "Of 161 random states and tops on covered faces, a search twice as long from another seed found one lower by over 0.1 eV for 29 (18%), by 1.12 eV at most, and only a higher one for 25. It found one for 1 of the 2 that had none.", "In 14 random cases with no spin in the narrower cells, VASP's r²SCAN+rVV10 gave the saddles' heights over their two ends within 0.008 eV of this program's on average (1.0% of their mean size), and 0.04 eV at worst."], "search": "The learned potential PET-MAD relaxed 56 starts, and then 32 changes to the lowest. The starts brought the free molecule down onto the layer or into a hole in it, or took its poses from the clean face, so a lower form may lie behind a barrier. Another learned potential relaxed the lowest again. DFT relaxed 4 of the proposed structures.", "reaction": "H2(g) → H2*", "its_energy_eV": {"covered": {"rev-vdW-DF2": -0.08, "r²SCAN+rVV10": -0.06, "optB88-vdW": -0.11, "RPBE": 0.05, "range": "0.16 eV, of values near zero (0.05 eV without RPBE)", "signs": "differ, but only by RPBE's"}, "clean": {"rev-vdW-DF2": -0.05, "r²SCAN+rVV10": -0.05, "optB88-vdW": -0.06, "RPBE": 0.01}}, "rise_from_the_clean_face_eV": {"rev-vdW-DF2": -0.03, "r²SCAN+rVV10": -0.01, "optB88-vdW": -0.05, "RPBE": 0.04, "range": "0.09 eV, of values near zero (0.04 eV without RPBE)", "signs": "differ, but only by RPBE's"}, "in_rev-vdW-DF2": {"bonded": "it lies clear of the slab", "bonded_on_the_clean_face": "no bond to the slab", "bonds_to_the_slab_Å": "none, and the nearest contact is 3.59 Å", "own_bonds_Å": {"H1–H2": 0.75}, "bader_charge_e": -0.01, "bader_charges_e": {"H1": 0.0, "H2": -0.01}, "work_function_eV": {"the_layer_alone": 4.18, "with_it": 4.17}, "wavenumbers_cm-1": "45 168 201 219 256 4254", "to_the_nearest_spectators_Å": ["H2–H(l) 2.55", "H2–H(l) 2.63", "H2–H(l) 2.68"], "structure_Å": "H1 0.00 0.00 3.83; H2 -0.11 -0.14 3.10; H(l) -0.45 -2.66 3.18; H(l) -2.73 0.14 3.04; H(l) 1.78 -1.91 2.43"}, "notes": ["Some of the clean face's values are from a cell of another width."], "run_times": ["a search for a fragment's layers with the learned potential PET-MAD (260 atoms): 10,960 s on 16 vCPUs (AMD EPYC).", "anneals by molecular dynamics, and relaxations with a learned potential, and not DFT (160 atoms): 106 s on one shared H100.", "relaxations with a learned potential, and not DFT, 2 runs (160 to 162 atoms): 2 to 3 s each on one shared H100.", "rev-vdW-DF2 relaxation of a slab in our DFT code, 8 runs (160 to 162 atoms): 203 to 880 s each on 16 vCPUs (AMD EPYC, Intel Xeon).", "rev-vdW-DF2 single point on a slab in our DFT code, with a search for lower electronic states, 3 runs (160 to 162 atoms): 48 to 344 s each on 16 vCPUs (AMD EPYC).", "a search for a fragment's poses with the learned potential PET-MAD (112 atoms): 137 s on 16 vCPUs (AMD EPYC).", "a search for a fragment's poses among spectators with the learned potential PET-MAD (162 atoms): 783 s on 16 vCPUs (Intel Xeon).", "r²SCAN+rVV10 single point on a slab in our DFT code, with a search for lower electronic states, 2 runs (160 to 162 atoms): 256 to 414 s each on 16 vCPUs (AMD EPYC).", "optB88-vdW single point on a slab in our DFT code, with a search for lower electronic states, 2 runs (160 to 162 atoms): 131 to 156 s each on 16 vCPUs (AMD EPYC, Intel Xeon).", "RPBE single point on a slab in our DFT code, with a search for lower electronic states, 2 runs (160 to 162 atoms): 65 to 92 s each on 16 vCPUs (AMD EPYC).", "rev-vdW-DF2 force constants of an adsorbate by finite differences in our DFT code (162 atoms): 866 s on 16 vCPUs (Intel Xeon)."]}